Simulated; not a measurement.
{"series": "A free film of polar orthorhombic (Pca2₁) Hf0.5Zr0.5O2 with (001) faces, 6 layers of cations thick, at -3% biaxial strain", "what_changes": "what cancels the polarisation's bound charge", "about": "These values are gathered from the members' own records, and the series may have further members that aren't given here. A pair of members is compared in the methods that have both. The methods disagree on it if two put it in opposite orders, each by more than any stated margin, and it's otherwise too close to tell if one is within that margin. Signs are counted likewise. A percentage is null where the mean size is within the margin. Agreement between methods doesn't show that they're right.", "quantities": [{"quantity": "the film's gap, in eV", "methods_and_checks": [{"for": ["nothing"], "about": "Single points, in VASP unless another code is named, on r²SCAN+rVV10 structures that the learned potential PET-MAD searched, at 0 K with static nuclei. One-shot HSE06 is HSE06's energy and levels on r²SCAN+rVV10's orbitals, without self-consistency. The crystals' ionisation energies in HSE06, one-shot or self-consistent, against 9 from photoemission on oxides and GaN: 7% off on average (our mark is 10%), and 3 are too large in size; the changes between them are 71% off (mark 50%), and 24 of 27 go the right way. This missed our marks. A search with twice the effort, from another seed, found a lower form, by over 0.02 J/m², in 0 of 40 bare films that keep their phase. The largest gain was 0.00 J/m², or 0% of their mean surface energy. The records give the forms so found, but a film with no such start may have missed as much. One-shot gaps are wider than self-consistent ones by 10% in TiO2, 32% in CeO2, and within 5% of them in our other compounds that had both."}, {"for": ["1 × (OH⁻ added on the polarisation's positive face and H⁺ added on its negative one)"], "about": "Single points, in VASP unless another code is named, on r²SCAN+rVV10 structures that the learned potential PET-MAD searched, at 0 K with static nuclei. One-shot HSE06 is HSE06's energy and levels on r²SCAN+rVV10's orbitals, without self-consistency. The crystals' ionisation energies in HSE06, one-shot or self-consistent, against 9 from photoemission on oxides and GaN: 7% off on average (our mark is 10%), and 3 are too large in size; the changes between them are 71% off (mark 50%), and 24 of 27 go the right way. This missed our marks. A search with twice the effort, from another seed, found a lower form, by over 0.02 J/m², in 3 of 34 films with an ending or moved ions that keep their phase. The largest gain was 0.09 J/m², or 8% of their mean surface energy. The records give the forms so found, but a film with no such start may have missed as much. With hydrogen on the faces, the levels depend on which of several nearly tied arrangements is lowest. In 33 of our first 94 watered films with several forms, those within 0.1 eV of each other differed by over 0.5 eV in the vacuum's step, and by up to 1.9 eV, or 30% of an ionisation energy. One-shot gaps are wider than self-consistent ones by 10% in TiO2, 32% in CeO2, and within 5% of them in our other compounds that had both."}], "members": [{"member": "nothing", "note": "It has left its phase, as it was cut.", "r²SCAN+rVV10": 4.34, "one-shot HSE06": 5.55, "HSE06": 5.44}, {"member": "1 × (OH⁻ added on the polarisation's positive face and H⁺ added on its negative one)", "r²SCAN+rVV10": 3.21, "one-shot HSE06": 4.46, "HSE06": 4.43}], "agreement": {"margin": 0.05, "all methods": {"on_each_member's_sign": {"agree": 2, "disagree": 0}, "on_each_pair's_order": {"agree": 1, "disagree": 0}}, "one-shot HSE06 against r²SCAN+rVV10": {"on_each_member's_sign": {"agree": 2, "disagree": 0}, "on_each_pair's_order": {"agree": 1, "disagree": 0}, "mean_difference": 1.23, "mean_absolute_difference_as_percent_of_the_mean_size": 32.6, "mean_absolute_difference_in_changes_between_members_as_percent_of_their_mean_size": 3.5}, "HSE06 against r²SCAN+rVV10": {"on_each_member's_sign": {"agree": 2, "disagree": 0}, "on_each_pair's_order": {"agree": 1, "disagree": 0}, "mean_difference": 1.16, "mean_absolute_difference_as_percent_of_the_mean_size": 30.7, "mean_absolute_difference_in_changes_between_members_as_percent_of_their_mean_size": 10.6}}}, {"quantity": "the vacuum's level beside the polarisation's negative face, over that beside its positive one, in eV", "methods_and_checks": [{"for": ["nothing"], "about": "Single points, in VASP unless another code is named, on r²SCAN+rVV10 structures that the learned potential PET-MAD searched, at 0 K with static nuclei. One-shot HSE06 is HSE06's energy and levels on r²SCAN+rVV10's orbitals, without self-consistency. It hasn't been checked against measurements. A search with twice the effort, from another seed, found a lower form, by over 0.02 J/m², in 0 of 40 bare films that keep their phase. The largest gain was 0.00 J/m², or 0% of their mean surface energy. The records give the forms so found, but a film with no such start may have missed as much."}, {"for": ["1 × (OH⁻ added on the polarisation's positive face and H⁺ added on its negative one)"], "about": "Single points, in VASP unless another code is named, on r²SCAN+rVV10 structures that the learned potential PET-MAD searched, at 0 K with static nuclei. One-shot HSE06 is HSE06's energy and levels on r²SCAN+rVV10's orbitals, without self-consistency. It hasn't been checked against measurements. A search with twice the effort, from another seed, found a lower form, by over 0.02 J/m², in 3 of 34 films with an ending or moved ions that keep their phase. The largest gain was 0.09 J/m², or 8% of their mean surface energy. The records give the forms so found, but a film with no such start may have missed as much. With hydrogen on the faces, the levels depend on which of several nearly tied arrangements is lowest. In 33 of our first 94 watered films with several forms, those within 0.1 eV of each other differed by over 0.5 eV in the vacuum's step, and by up to 1.9 eV, or 30% of an ionisation energy."}], "members": [{"member": "nothing", "note": "It has left its phase, as it was cut.", "r²SCAN+rVV10": 0.0, "r²SCAN": 0.0, "PBEsol": 0.0, "LDA": 0.0}, {"member": "1 × (OH⁻ added on the polarisation's positive face and H⁺ added on its negative one)", "r²SCAN+rVV10": 0.66, "r²SCAN": 0.66, "PBEsol": 0.62, "LDA": 0.62}], "agreement": {"margin": 0.05, "all methods": {"on_each_member's_sign": {"agree": 1, "disagree": 0, "too_close_to_tell": 1}, "on_each_pair's_order": {"agree": 1, "disagree": 0}}, "r²SCAN against r²SCAN+rVV10": {"on_each_member's_sign": {"agree": 1, "disagree": 0, "too_close_to_tell": 1}, "on_each_pair's_order": {"agree": 1, "disagree": 0}, "mean_difference": 0.0, "mean_absolute_difference_as_percent_of_the_mean_size": 0.0, "mean_absolute_difference_in_changes_between_members_as_percent_of_their_mean_size": 0.0}, "PBEsol against r²SCAN+rVV10": {"on_each_member's_sign": {"agree": 1, "disagree": 0, "too_close_to_tell": 1}, "on_each_pair's_order": {"agree": 1, "disagree": 0}, "mean_difference": -0.02, "mean_absolute_difference_as_percent_of_the_mean_size": 6.1, "mean_absolute_difference_in_changes_between_members_as_percent_of_their_mean_size": 6.1}, "LDA against r²SCAN+rVV10": {"on_each_member's_sign": {"agree": 1, "disagree": 0, "too_close_to_tell": 1}, "on_each_pair's_order": {"agree": 1, "disagree": 0}, "mean_difference": -0.02, "mean_absolute_difference_as_percent_of_the_mean_size": 6.1, "mean_absolute_difference_in_changes_between_members_as_percent_of_their_mean_size": 6.1}}}]}